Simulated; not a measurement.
{"property": "core-level binding energies and their shifts (XPS)", "surface": "bare W(110)", "species": "What this step leaves on the surface.", "step": "Dissociative adsorption, on bare W(110): Mo(CO)₆ dissociates at its bond to CO", "equation": "Mo(CO)₆ → Mo(CO)₅* + CO*", "notation": "A star marks what is bound to the surface. CO is carbonyl.", "molecules": ["Mo(CO)₆, hexacarbonylmolybdenum"], "structure_from": "r²SCAN+rVV10 in our DFT code relaxed it, after a search with a learned potential. In that functional the step's energy is -5.99 eV, where a negative one is downhill. That doesn't show that the step occurs, and the product may have lower forms.", "series": ["Core levels after a step on several surfaces: Mo(CO)₆ dissociates at its bond to CO, changing the surface", "Core levels after a step on bare W(110): M(CO)₆ dissociates at its bond to CO, changing the central atom M", "Core levels after a step on bare W(110): MoL₆ dissociates at its bond to L, changing the ligand L"], "slab": "The slab was cut from the bulk crystal, with 4 atomic layers. The lowest 2 are held at the bulk's places. Here its cell has 64 W, Mo, 6 C and 6 O in all, on 1.13 nm², which makes 0.88 of the added species per nm².", "definition": "A binding energy is the energy that takes one electron out of that atom's core shell, with the other electrons relaxed and the nuclei held, as in the main line of an X-ray photoelectron spectrum (XPS). It counts from the Fermi level. For a shift from a gas, the clean face's work function is added. A shift is this line less the other, so that a positive one is a higher binding energy. Its initial-state part is the change in the depth of the shell's Kohn–Sham level without a hole, and its final-state part is the rest, which is negative where the hole is better screened. Satellites, multiplets and vibrations are left out.", "method": "Plane-wave PAW DFT in VASP 6.6.1, in r²SCAN, RPBE and PBEsol, all on that one structure, with a cutoff of 450 eV, real-space projectors, Gaussian smearing of 0.15 eV, a Γ-centred 3×3 mesh, and the Coulomb kernel cut off across the vacuum. The PAW files are W_sv_GW, Mo_sv, C and O. Each energy is the difference of two self-consistent total energies, with and without the hole (ΔSCF). The hole is spherical and has no spin, and the rest of the core is frozen. The runs have no spin. The electron goes to the Fermi level. Our own classical correction, for a charge and its mirror image with the calculated dipole, takes out the repulsion of the hole's periodic images. Charges are Bader's, from critic2, and count the hole's own. They're only a rough guide to a shift, since a hole makes its atom's basin swell, and the border between two atoms of one element moves easily. So a species' gain of Bader electrons overstates what the hole draws from the slab, most of all where its atom is bonded to the surface. A bond here is a distance within about 0.4 Å of the sum of two covalent radii.", "scale": "The calculation gives only differences, so each functional is made to match one measured line of each element, which no shift depends on: Mo 3d5/2 at 227.9 eV from the Fermi level in molybdenum (as given by the X-Ray Data Booklet); O 1s at 539.9 eV in H2O gas (as given by Ozaki et al., 2016); C 1s at 290.84 eV in CH4 gas (as given by Wang and Chong, 2025); W 4f7/2 at 31.4 eV from the Fermi level in tungsten (as given by the X-Ray Data Booklet).", "known_errors": "Our lab check was on faces of metals, clean and with atoms or small molecules. r²SCAN missed 19 measured shifts of the substrate's own top atoms by 0.07 eV on average, or 20% of their mean size (RPBE by 0.06 eV and PBEsol by 0.06 eV), and by 0.1 at most, and had the right sign in 15 of the 15 of 0.2 eV or more. It missed 34 binding energies by 0.20 eV on average, or 0.05% (RPBE by 0.26 eV and PBEsol by 0.27 eV), and by 0.7 at most. In a change of those from one species or surface to another it missed by 0.29 eV, or 23% of the changes' mean size. That met our own marks. It had no case like this one, with such a species on this sort of substrate, so these values' errors may be larger. A transition metal's own line in a compound is less sure: r²SCAN missed 6 measured shifts of Ti, Cr, Fe and Co between gases by 0.45 eV on average, or 18% (HSE06 by 0.30 eV). The scale of Mo is set in a metallic crystal, and carries over to other materials less well. On such scales r²SCAN's binding energies of gases were off from measurements by -0.1 to +0.1 eV for Sn, -1.2 to -0.3 eV for Ti, -1.1 to -0.3 eV for Cr, +0.3 to +0.4 eV for Fe and +0.2 to +0.9 eV for Co (at most 0.3%), and no other element was tested. A distance between such a line and another element's has that error too, and shifts between like compounds should be surer. On the molecules by which we chose the PAW files, r²SCAN's shifts differed on average from those of all-electron PySCF, whose whole core relaxes, by 0.17 eV for Mo (3%; 4 molecules; 0.04 eV in the final-state part alone), 0.03 eV for O (2%; 8 molecules; 0.05 eV in the final-state part alone), 0.05 eV for C (1%; 10 molecules; 0.03 eV in the final-state part alone) and 0.07 eV for W (1%; 4 molecules; 0.03 eV in the final-state part alone). In tests on Al, Cu or Ru, a line moved by 0.02 eV on average and 0.07 at most with the holes twice as far apart, at the same coverage (6 holes, in PBEsol); by 0.01 eV on average and 0.02 at most with a finer k-mesh (6 holes, in PBEsol); by 0.04 eV on average and 0.14 at most with a cutoff of 600 eV and exact projectors (6 holes, in r²SCAN). At the top of a tall species the holes' distance moved one by 0.11 eV. No thicker slab of a metal was tested. No shift of a surface species from a free molecule was checked against measurements, and such a one also has the error of the face's vacuum level. The lines are for this coverage, and include the field of the species in the other cells. In three PBEsol tests outside metals, a quarter of the coverage moved a line by 0.14 to 0.37 eV, or 14 to 27% of the species' change to the vacuum level. A line also depends on its structure: bonds 0.02 Å shorter moved one molecule's Hf 4f by 0.22 eV.", "not_calculated": "The lines of 2 further sorts of atom in or beside the species.", "substrate": {"about": "Its own lines are of a hole in a supercell of 64 atoms of the bulk crystal, at the slab's calculated lattice. The scales' crystals have lattices of their own, so even a pure metal's line can differ a little from the one that sets its scale.", "binding_energy_eV": {"W 4f7/2": {"r²SCAN": 31.39, "RPBE": 31.39, "PBEsol": 31.39}}, "clean_face's_work_function_eV": {"r²SCAN": 4.92, "RPBE": 4.68, "PBEsol": 4.92}, "work_function_with_the_species_in_r²SCAN_eV": 5.25}, "lines": [{"line": "Mo 3d5/2", "atom": "Mo1", "which_is": "Mo in C5MoO5, bonded to 5 C, and to 4 W of the surface", "atoms_like_it_with_itself": 1, "bond_lengths_ang": {"C": [2.03, 2.04, 2.05, 2.17, 2.22], "surface W": [2.72, 2.81, 2.86, 3.37]}, "height_over_the_clean_face's_outermost_heavy_atom_ang": 2.2, "binding_energy_eV": {"r²SCAN": 227.62, "RPBE": 227.65, "PBEsol": 227.62}, "shifts": [{"from": "free Mo(CO)6's Mo bonded to 6 C", "eV": {"r²SCAN": -2.31, "RPBE": -2.37, "PBEsol": -2.26}, "initial-state_part_in_r²SCAN_eV": 0.27, "final-state_part_in_r²SCAN_eV": -2.58}], "in_r²SCAN": {"bader_charge_without_and_with_the_hole_e": [1.1, 0.7], "species'_gain_of_bader_electrons_with_the_hole": 1.06, "correction_for_the_hole's_images_already_included_eV": 0.0}}, {"line": "O 1s", "atom": "O2", "which_is": "O in C5MoO5, bonded to C, and to 2 W of the surface", "atoms_like_it_with_itself": 1, "bond_lengths_ang": {"C": [1.39], "surface W": [2.11, 2.23]}, "height_over_the_clean_face's_outermost_heavy_atom_ang": 1.7, "binding_energy_eV": {"r²SCAN": 531.39, "RPBE": 531.46, "PBEsol": 531.64}, "shifts": [{"from": "free Mo(CO)6's O bonded to C", "eV": {"r²SCAN": -3.47, "RPBE": -3.43, "PBEsol": -3.24}, "initial-state_part_in_r²SCAN_eV": -0.45, "final-state_part_in_r²SCAN_eV": -3.02}], "in_r²SCAN": {"bader_charge_without_and_with_the_hole_e": [-1.12, -0.74], "species'_gain_of_bader_electrons_with_the_hole": 0.79, "correction_for_the_hole's_images_already_included_eV": 0.0}}, {"line": "C 1s", "atom": "C3", "which_is": "C in C5MoO5, bonded to O and Mo, and to 3 W of the surface", "atoms_like_it_with_itself": 1, "bond_lengths_ang": {"O": [1.39], "Mo": [2.22], "surface W": [2.12, 2.19, 2.23]}, "height_over_the_clean_face's_outermost_heavy_atom_ang": 1.3, "binding_energy_eV": {"r²SCAN": 284.17, "RPBE": 284.27, "PBEsol": 284.5}, "shifts": [{"from": "free Mo(CO)6's C bonded to O and Mo", "eV": {"r²SCAN": -4.32, "RPBE": -4.1, "PBEsol": -3.98}, "initial-state_part_in_r²SCAN_eV": -0.81, "final-state_part_in_r²SCAN_eV": -3.51}], "in_r²SCAN": {"bader_charge_without_and_with_the_hole_e": [-0.41, -0.84], "species'_gain_of_bader_electrons_with_the_hole": 1.07, "correction_for_the_hole's_images_already_included_eV": 0.0}}, {"line": "C 1s", "atom": "C4", "which_is": "C in C5MoO5, bonded to O and Mo, and to 3 W of the surface", "atoms_like_it_with_itself": 1, "bond_lengths_ang": {"O": [1.31], "Mo": [2.17], "surface W": [2.2, 2.2, 2.32]}, "height_over_the_clean_face's_outermost_heavy_atom_ang": 1.6, "binding_energy_eV": {"r²SCAN": 284.57, "RPBE": 284.62, "PBEsol": 284.85}, "shifts": [{"from": "free Mo(CO)6's C bonded to O and Mo", "eV": {"r²SCAN": -3.91, "RPBE": -3.75, "PBEsol": -3.64}, "initial-state_part_in_r²SCAN_eV": -0.45, "final-state_part_in_r²SCAN_eV": -3.46}], "in_r²SCAN": {"bader_charge_without_and_with_the_hole_e": [-0.13, -0.7], "species'_gain_of_bader_electrons_with_the_hole": 1.09, "correction_for_the_hole's_images_already_included_eV": 0.0}}, {"line": "O 1s", "atom": "O5", "which_is": "O in C5MoO5, bonded to C, and to W of the surface", "atoms_like_it_with_itself": 1, "bond_lengths_ang": {"C": [1.31], "surface W": [2.06]}, "height_over_the_clean_face's_outermost_heavy_atom_ang": 2.1, "binding_energy_eV": {"r²SCAN": 530.69, "RPBE": 530.75, "PBEsol": 530.9}, "shifts": [{"from": "free Mo(CO)6's O bonded to C", "eV": {"r²SCAN": -4.18, "RPBE": -4.13, "PBEsol": -3.98}, "initial-state_part_in_r²SCAN_eV": -1.11, "final-state_part_in_r²SCAN_eV": -3.07}], "in_r²SCAN": {"bader_charge_without_and_with_the_hole_e": [-1.13, -0.75], "species'_gain_of_bader_electrons_with_the_hole": 0.86, "correction_for_the_hole's_images_already_included_eV": 0.0}}, {"line": "C 1s", "atom": "C6", "which_is": "C in CO, bonded to O, and to 3 W of the surface", "atoms_like_it_with_itself": 1, "bond_lengths_ang": {"O": [1.27], "surface W": [1.95, 2.26, 2.37]}, "height_over_the_clean_face's_outermost_heavy_atom_ang": 1.4, "binding_energy_eV": {"r²SCAN": 284.64, "RPBE": 284.64, "PBEsol": 284.87}, "shifts": [{"from": "free Mo(CO)6's C bonded to O and Mo", "eV": {"r²SCAN": -3.84, "RPBE": -3.73, "PBEsol": -3.62}, "initial-state_part_in_r²SCAN_eV": -0.43, "final-state_part_in_r²SCAN_eV": -3.41}], "in_r²SCAN": {"bader_charge_without_and_with_the_hole_e": [0.02, -0.57], "species'_gain_of_bader_electrons_with_the_hole": 1.1, "correction_for_the_hole's_images_already_included_eV": 0.0}}, {"line": "O 1s", "atom": "O7", "which_is": "O in C5MoO5, bonded to C", "atoms_like_it_with_itself": 3, "bond_lengths_ang": {"C": [1.14]}, "height_over_the_clean_face's_outermost_heavy_atom_ang": 4.0, "doubt": "The hole draws much of an electron from the slab, although it lies over 4 Å above the surface. That state may be weak in a spectrum, whose main line would then lie higher.", "binding_energy_eV": {"r²SCAN": 532.41, "RPBE": 532.37, "PBEsol": 532.45}, "shifts": [{"from": "free Mo(CO)6's O bonded to C", "eV": {"r²SCAN": -2.46, "RPBE": -2.52, "PBEsol": -2.43}, "initial-state_part_in_r²SCAN_eV": -0.21, "final-state_part_in_r²SCAN_eV": -2.25}], "in_r²SCAN": {"bader_charge_without_and_with_the_hole_e": [-1.13, -0.72], "species'_gain_of_bader_electrons_with_the_hole": 0.93, "range_of_the_like_atoms'_initial-state_shifts_from_this_one_eV": [-0.19, 0.12], "correction_for_the_hole's_images_already_included_eV": -0.02}}, {"line": "C 1s", "atom": "C8", "which_is": "C in C5MoO5, bonded to O and Mo", "atoms_like_it_with_itself": 3, "bond_lengths_ang": {"O": [1.14], "Mo": [2.04]}, "height_over_the_clean_face's_outermost_heavy_atom_ang": 3.3, "binding_energy_eV": {"r²SCAN": 285.85, "RPBE": 285.69, "PBEsol": 285.91}, "shifts": [{"from": "free Mo(CO)6's C bonded to O and Mo", "eV": {"r²SCAN": -2.63, "RPBE": -2.68, "PBEsol": -2.58}, "initial-state_part_in_r²SCAN_eV": -0.11, "final-state_part_in_r²SCAN_eV": -2.52}], "in_r²SCAN": {"bader_charge_without_and_with_the_hole_e": [0.9, 0.27], "species'_gain_of_bader_electrons_with_the_hole": 0.96, "range_of_the_like_atoms'_initial-state_shifts_from_this_one_eV": [-0.03, 0.04], "correction_for_the_hole's_images_already_included_eV": 0.0}}, {"line": "O 1s", "atom": "O9", "which_is": "O in CO, bonded to C, and to 2 W of the surface", "atoms_like_it_with_itself": 1, "bond_lengths_ang": {"C": [1.27], "surface W": [2.32, 2.35]}, "height_over_the_clean_face's_outermost_heavy_atom_ang": 2.0, "binding_energy_eV": {"r²SCAN": 531.84, "RPBE": 531.84, "PBEsol": 532.0}, "shifts": [{"from": "free Mo(CO)6's O bonded to C", "eV": {"r²SCAN": -3.03, "RPBE": -3.05, "PBEsol": -2.88}, "initial-state_part_in_r²SCAN_eV": 0.0, "final-state_part_in_r²SCAN_eV": -3.03}], "in_r²SCAN": {"bader_charge_without_and_with_the_hole_e": [-1.19, -0.78], "species'_gain_of_bader_electrons_with_the_hole": 0.89, "correction_for_the_hole's_images_already_included_eV": 0.0}}, {"line": "W 4f7/2", "atom": "W10", "which_is": "surface W bonded to 10 W, and to 2 C and Mo of the species", "atoms_like_it_with_itself": 1, "bond_lengths_ang": {"W": "2.66 to 3.40", "species C": [2.12, 2.2], "species Mo": [2.86]}, "height_over_the_clean_face's_outermost_heavy_atom_ang": 0.0, "binding_energy_eV": {"r²SCAN": 31.03, "RPBE": 31.05, "PBEsol": 31.04}, "shifts": [{"from": "the substrate's own line", "eV": {"r²SCAN": -0.36, "RPBE": -0.34, "PBEsol": -0.35}, "initial-state_part_in_r²SCAN_eV": -0.3, "final-state_part_in_r²SCAN_eV": -0.06}], "in_r²SCAN": {"bader_charge_without_and_with_the_hole_e": [0.43, -0.15], "correction_for_the_hole's_images_already_included_eV": 0.0}}, {"line": "W 4f7/2", "atom": "W11", "which_is": "surface W bonded to 10 W, and to O, C and Mo of the species", "atoms_like_it_with_itself": 1, "bond_lengths_ang": {"W": "2.69 to 3.23", "species O": [2.32], "species C": [2.37], "species Mo": [3.37]}, "height_over_the_clean_face's_outermost_heavy_atom_ang": 0.1, "binding_energy_eV": {"r²SCAN": 31.43, "RPBE": 31.44, "PBEsol": 31.45}, "shifts": [{"from": "the substrate's own line", "eV": {"r²SCAN": 0.04, "RPBE": 0.05, "PBEsol": 0.06}, "initial-state_part_in_r²SCAN_eV": 0.17, "final-state_part_in_r²SCAN_eV": -0.13}], "in_r²SCAN": {"bader_charge_without_and_with_the_hole_e": [0.28, -0.28], "correction_for_the_hole's_images_already_included_eV": 0.0}}, {"line": "W 4f7/2", "atom": "W12", "which_is": "surface W bonded to 10 W, and to C and Mo of the species", "atoms_like_it_with_itself": 2, "bond_lengths_ang": {"W": "2.69 to 3.29", "species C": [2.32], "species Mo": [2.81]}, "height_over_the_clean_face's_outermost_heavy_atom_ang": 0.0, "binding_energy_eV": {"r²SCAN": 31.34, "RPBE": 31.33, "PBEsol": 31.34}, "shifts": [{"from": "the substrate's own line", "eV": {"r²SCAN": -0.05, "RPBE": -0.06, "PBEsol": -0.05}, "initial-state_part_in_r²SCAN_eV": 0.06, "final-state_part_in_r²SCAN_eV": -0.11}], "in_r²SCAN": {"bader_charge_without_and_with_the_hole_e": [0.26, -0.33], "correction_for_the_hole's_images_already_included_eV": 0.0}}, {"line": "W 4f7/2", "atom": "W13", "which_is": "surface W bonded to 10 W, and to O and C of the species", "atoms_like_it_with_itself": 3, "bond_lengths_ang": {"W": "2.68 to 3.40", "species O": [2.11], "species C": [2.19]}, "height_over_the_clean_face's_outermost_heavy_atom_ang": 0.0, "binding_energy_eV": {"r²SCAN": 31.44, "RPBE": 31.43, "PBEsol": 31.44}, "shifts": [{"from": "the substrate's own line", "eV": {"r²SCAN": 0.05, "RPBE": 0.04, "PBEsol": 0.05}, "initial-state_part_in_r²SCAN_eV": 0.14, "final-state_part_in_r²SCAN_eV": -0.09}], "in_r²SCAN": {"bader_charge_without_and_with_the_hole_e": [0.4, -0.17], "range_of_the_like_atoms'_initial-state_shifts_from_this_one_eV": [-0.07, 0.09], "correction_for_the_hole's_images_already_included_eV": 0.0}}], "agreement_of_the_functionals": {"shifts_whose_sign_they_agree_on": 10, "shifts_whose_sign_they_disagree_on": 0, "other_shifts_within_0.1_eV_of_zero_in_one_or_more": 3, "their_mean_span": "0.14 eV, or 6% of the shifts' mean size"}, "clean_face's_top_atoms'_binding_energies_in_r²SCAN_eV": ["W bonded to 10 W, 0.0 Å deep: 31.16", "W bonded to 14 W, 2.2 Å deep: 31.40"], "structure": {"about": "In Å, with z along the outward normal. The atoms with lines are numbered, and the rest of the species and the slab's nearest atoms follow.", "cell_ang": [[10.951, 0.0, 0.0], [-3.65, 10.325, 0.0], [0.0, 0.0, 22.0]], "atoms": ["Mo1 0.00 0.00 0.00", "O2 0.82 -3.23 -0.56", "C3 0.30 -1.99 -0.94", "C4 1.96 0.64 -0.67", "O5 3.00 1.22 -0.11", "C6 -1.55 3.45 -0.81", "O7 0.01 2.64 1.78", "C8 -0.02 1.72 1.10", "O9 -2.57 2.93 -0.28", "W10 1.57 -0.87 -2.22", "W11 -2.14 1.55 -2.09", "W12 0.54 1.67 -2.19", "W13 -0.43 -3.62 -2.21", "C -1.88 -0.33 0.75", "O -2.90 -0.46 1.27", "C 0.95 -0.92 1.54", "O 1.52 -1.48 2.35", "W -0.38 4.22 -2.17", "W 3.30 1.64 -2.11", "W 2.37 -3.53 -2.13", "W -1.32 -1.04 -2.14", "W -3.20 4.11 -2.20", "W 2.39 0.36 -4.42", "W -1.29 -4.88 -4.42", "W -3.11 -3.58 -2.25", "W 4.26 -1.01 -2.24", "W 1.47 2.92 -4.39", "W -0.35 0.31 -4.36", "W 0.54 -2.29 -4.40", "W -3.07 0.29 -4.38", "W -4.92 1.58 -2.25", "W -1.27 2.88 -4.38", "W 3.27 -2.25 -4.37", "W -2.18 -2.29 -4.40", "W 1.47 -4.85 -4.35", "W -2.22 -6.16 -2.26", "W 2.38 4.20 -2.26", "W -3.99 -1.00 -2.24", "W -3.99 2.87 -4.37"]}, "run_times": ["the ground state of a slab in VASP, in PBEsol and then RPBE and then r²SCAN (77 atoms): 6,522 s on 16 vCPUs (AMD EPYC).", "a core hole of a slab in VASP, in PBEsol and then RPBE and then r²SCAN, 13 runs (77 atoms): 3,385 to 8,513 s each on 16 vCPUs (AMD EPYC, Intel Xeon)."]}